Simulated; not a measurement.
{"formula": "TiTa2B2", "space_group": "P4/mbm", "property": "optical response and colour of a metal", "method": {"name": "r²SCAN", "program": "dft", "known_error": "In our tests on 21 metals, its reflectance near 633 nm missed the measured one by 4 percentage points in the median, but by 19 to 28 in copper, TiN and AuAl₂, and in an earlier test by 38 in VN."}, "notes": ["The spectrum is that of independent particles, without local fields or spin–orbit coupling. The free electrons' damping isn't calculated, but taken as 0.1 eV. The transitions between bands are smeared by 0.1 eV, and their lifetimes, which would smooth peaks and dips, are left out.", "A reflectance is a flat surface's at normal incidence, and the colour is that of its mirror reflection in daylight. They and ε are means over polarisations. The film is free-standing and has that mean ε, and the sunlight is AM1.5G. The sphere is far smaller than the wavelength, and a value for a range is a mean over photon energy.", "The lowest plasmon is taken as the first energy at which ε₁ rises through zero with an ε₂ under 2, or under 5 if that zero is sharp. The strongest peak of energy loss can lie far higher. Over 8 eV ε₁ often grazes zero, so the plasmon can be many eV wide, and another zero could have counted. Its energy hasn't been tested against measurement."], "structure": {"cell": {"a": 6.112, "c": 3.253}, "sites": [["Ti", "2a", 0, 0, 0], ["Ta", "4h", 0.1786, 0.6786, 0.5], ["B", "4g", 0.3925, 0.8925, 0]], "relaxed_in": "r²SCAN", "starting_structure": "a calculated one from the Open Quantum Materials Database"}, "values": {"unscreened_plasma_energy_of_free_electrons_eV": 4.65, "least_unscreened_plasma_energy_over_polarisations_eV": 4.37, "polarisation_of_plasmon_and_onset": "along c", "lowest_plasmon_eV": 22.46, "interband_onset_eV": null, "reflectance_percent": {"450 nm": 49, "550 nm": 52, "633 nm": 51, "650 nm": 50}, "permittivity_at_633_nm": {"ε1": 7.5, "ε2": 22}, "interband_ε2": {"0.5 eV": 63, "0.75 eV": 38, "1 eV": 23, "1.25 eV": 18, "1.5 eV": 16, "2 eV": 22, "3 eV": 15, "5 eV": 11}, "colour_CIELAB": {"L*": 77, "a*": -1, "b*": 2, "C*": 3}, "sunlight_absorbed_by_an_opaque_piece_percent": 45, "daylight_through_a_10_nm_film_percent": 21, "width_of_hyperbolic_range_eV": 0.0, "absorption_of_a_small_sphere_in_water_um2_per_um3": {"400 to 700 nm": 13, "700 to 1350 nm": 6.6}, "mean_interband_ε2_from_800_to_2500_nm": 29}, "ground_state": {"method": "r²SCAN", "program": "dft", "energy_above_hull_meV_per_atom": 2, "magnetic_order": "none"}, "notes_on_the_results": {"notes": ["The free electrons' plasma energy is 4.65 eV (4.4 across c and 5.2 along c). The plasmon is given for light polarised along c, where the crystal conducts best. That polarisation's ε₁ first rises through zero at 1.40 eV, but with an ε₂ of 14 that is too damped to count as a plasmon. The lowest zero that is sharp, or has little loss, is the plasmon at 22.46 eV.", "Up to 8 eV, the mean ε₂ of the transitions between bands has a local peak of 22 at 2.0 eV. For light polarised along c, the ε₂ of the transitions between bands is already over 1 at 0.3 eV, the lowest energy that is looked at, so no onset is given. A clear window, in which it stays under 1 just above the plasmon, is looked for only where the plasmon lies under 5 eV.", "At 633 nm, depending on the polarisation, it reflects 53% across c and 47% along c, a contrast of 6 points.", "Between 0.5 and 5 eV, a small sphere of it in water absorbs with its most prominent peak at 1.45 eV, where its cross-section for each volume is 8.6 μm² per μm³ and ε is 1.6 + 14i. By 5 eV that cross-section has risen further, to 40. The sphere's plasmon needs ε₁ near −3.5 and a small ε₂.", "From 5.27 eV to 5.59 eV, ε₁ is negative for one polarisation and positive for another, and that is the widest of several such stretches. But to count as hyperbolic it has to be larger in size than ε₂ in both, and no such range is 0.05 eV wide. Within that stretch it comes nearest at 5.36 eV, where ε is −0.34 + 11i across c and 1.3 + 13i along c."]}, "run_times": {"this_property": ["r²SCAN single point with independent-particle optics (10 atoms, 450 k-points, 225-point k-mesh for the optics, 116 bands, k·p interpolation between the k-points): 46 s on 4 vCPUs (AMD EPYC)."]}}